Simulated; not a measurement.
{"formula": "ScCo4Ga8", "space_group": "I4/mmm", "property": "Bader charges", "method": {"name": "r²SCAN, with Bader's analysis of the density", "program": "our DFT code", "known_error": "In our tests on over 100 crystals, our DFT code's and VASP's mean charges of an element differed by 0.01 e in the median, and by about 0.3 e at most, in perchlorates, where our DFT code's match a calculation with all the electrons."}, "notes": ["A Bader charge is not an oxidation state: in a salt it's usually smaller, and in an alloy it also counts how the atoms share the space.", "Our own script averages the atoms' charges, and gives any maximum of the density on a bond between two like atoms of a non-metal or metalloid to those atoms.", "Electrons between the atoms, as in an electride, count as an atom's unless the density has a maximum there.", "The remaining notes are on the crystal's structure and ground state.", "r²SCAN puts the magnetic metals Cr, Fe and Co too low in energy beside many of their compounds, so one that has been made can seem unstable, most of all where that element is among its competing phases."], "caution": "The crystal's structure or ground state is in some doubt; see the notes after the results.", "structure": {"cell": {"a": 8.339, "c": 5.127}, "sites": [["Sc", "2a", 0, 0, 0], ["Co", "8f", 0.25, 0.25, 0.25], ["Ga", "8i", 0.3344, 0, 0], ["Ga", "8j", 0.2756, 0.5, 0]], "relaxed_in": "r²SCAN", "starting_structure": "a calculated one from the Alexandria database"}, "values": {"mean_charges_e": {"Sc": 1.55, "Co": -0.4, "Ga": 0.01}, "mean_basin_volumes_Å3": {"Sc": 11.4, "Co": 12.8, "Ga": 14.4}}, "ground_state": {"method": "r²SCAN", "program": "our DFT code", "energy_above_hull_meV_per_atom": 56, "magnetic_order": "antiferromagnetic"}, "notes_on_the_results": {"notes": ["The remaining notes are on the crystal's structure and ground state.", "DFT often gives a metal weak moments that the real one lacks, so this one's may not be real."]}, "run_times": {"this_property": ["Our DFT code, r²SCAN single point with Bader charges (26 atoms, 250 k-points, spin-polarised): 92 s on 16 vCPUs (Intel Xeon)."]}}